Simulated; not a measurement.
{"material": "P6₃/mcm Sc₅Si₃(0001) on Fd-3m TiW(111) [bcc (111)]", "family": "joints between two conductors", "design": {"substrate": "TiW", "film": "Sc5Si3", "fit": 1}, "method": "One abrupt interface between two stoichiometric slabs in vacuum, at 0 K, with the film strained to the substrate. Indices are on the axes of each space group's standard setting. Each crystal was relaxed beforehand in r²SCAN+rVV10 in VASP. The learned potential PET-MAD ranked its faces and endings, and with D3 chose the arrangement, and but for magnetic metals and some other magnets set the film's thinning and inner displacements and each slab's far face, which DFT holds as they are. r²SCAN+rVV10 in our DFT code (PAW, 480 eV, dipole correction) relaxed up to 6 Å on each side of the interface, and the same atoms of each slab alone, for up to three pairs of endings. The values are those of the pair with the highest work of separation less the cost of its two cuts, which is the potential's less what the bare slabs gain in DFT.", "check_against_measurements": {"summary": "The works were compared with published values for 30 pairs. The 6 pairs of solid elements, whose values rest on estimated surface energies, were 0.27 J/m² off (root mean square), but the 24 of a metal on a carbide, nitride or boride, mostly measured as liquid drops and then raised by 28% (the median by which the solid metals' calculated surface energies exceed their liquids' measured surface tensions), were 1.3 J/m² too high on average, and their differences hardly beat predicting none (1.15 against 1.26 J/m²). The work functions of 41 faces, nearly all of elements, were 0.31 eV off, and 0.11 eV too low on average. Works between other compounds, and the distance, are unchecked. About a fifth of the library was added after this comparison: most of its magnets, ordered alloys and semimetals, every crystal of over 24 atoms, and those with Pr, Nd or a noble gas.", "properties": {"work of separation": {"bar": "missed, with an error in a change of 1.18 J/m², against a bar of 0.45 and 1.44 for predicting no change", "least_change_taken_as_resolved": "1.45 J/m²"}, "contact potential": {"bar": "missed, with an error in a change of 0.41 eV, against a bar of 0.30 and 0.82 for predicting no change", "least_change_taken_as_resolved": "0.45 eV"}}}, "warnings": ["Under this face, TiW's ordered cell has planes with unlike shares of Ti and W, where a random alloy's are alike. So its bare levels and the values belong to this ordering and ending, and needn't be the alloy's.", "TiW is a small ordered cell, which stands for a crystal whose mixed atoms are usually disordered.", "Nothing tests how far the two crystals would react in time, or whether this interface could be grown. Other faces, endings or oxygen contents can give very different values."], "substrate": {"formula": "TiW", "space_group": "Fd-3m", "lattice_lengths_A": [6.341, 6.341, 6.341], "face": "(111)", "cells_in_the_ending": 1, "outer_planes_before_relaxing": "W, W at 0.9 Å, Ti at 1.8 Å, Ti at 2.7 Å", "on_the_relaxed_bare_face": "each element's outermost atom lies at a depth of 0.0 Å for W and 1.4 Å for Ti", "bare_work_function_eV": 4.46}, "film": {"formula": "Sc5Si3", "space_group": "P6_3/mcm", "lattice_lengths_A": [7.882, 7.882, 5.826], "face": "(0001)", "cells_in_the_ending": 1, "outer_planes_before_relaxing": "Sc₃Si₃, Sc₂ at 1.5 Å, Sc₃Si₃ at 2.9 Å", "on_the_relaxed_bare_face": "each element's outermost atom lies at a depth of 0.0 Å for Si and 0.0 Å for Sc", "note": "The lattice lengths are the unstrained crystal's, and the bare levels the strained film's.", "bare_work_function_eV": 4.2}, "fit": "1 cell of Sc₅Si₃(0001) on 3 of TiW(111), with [2-1-10] along [1-21], in 52.2 Å² and 80 atoms; the film is strained by −1.5% and −1.5% in the plane and +0.8% along its normal", "values": {"work_of_separation_J_per_m2": 4.35, "shortest_distance_across_A": 2.52, "contact_potential_eV": -0.25}, "standard_errors": {}, "definitions": {"work_of_separation_J_per_m2": "The energy to part the interface into two relaxed slabs, with the film still strained.", "shortest_distance_across_A": "The shortest distance between an atom of the substrate and one of the film.", "contact_potential_eV": "The film's work function less the substrate's, on the bare faces that join."}, "search": ["the learned potential PET-MAD, with D3's dispersion, relaxed 126 placings of 9 pairs of endings, and has a work of separation of 4.74 J/m² for this one", "TiW ends, before relaxing and in one cell of its face, in W, W at 0.9 Å, Ti at 1.8 Å, Ti at 2.7 Å", "Sc₅Si₃ ends, before relaxing and in one cell of its face, in Sc₃Si₃, Sc₂ at 1.5 Å, Sc₃Si₃ at 2.9 Å", "TiW's indices are on its ordered cell's axes, and its (111) is the (111) face of its parent bcc"], "other_endings": ["in the same DFT with TiW ending in Ti, W at 0.9 Å, W at 1.8 Å, Ti at 2.7 Å, which ranks 0.19 J/m² behind: contact potential +0.94 eV and work of separation 3.91 J/m², with a bare work function of 3.26 eV for TiW and Si–W nearest across (its joined cell's furthest atom, of Ti, moved 0.44 Å)", "in the same DFT with Sc₅Si₃ ending in Sc₂, Sc₃Si₃ at 1.5 Å, Sc₂ at 2.9 Å, which ranks 0.28 J/m² behind: contact potential −1.95 eV and work of separation 4.06 J/m², with a bare work function of 2.51 eV for Sc₅Si₃ and Si–W nearest across (its joined cell's furthest atom, of Ti, moved 0.28 Å)"], "bonding": "shortest distance across 2.52 Å (Si–W, the film's atom first); contacts within 1.17 times their covalent radii and 0.7 Å of both atoms' shortest: Si–W 17.2 per nm² at 2.52–2.77 Å, Sc–W 21.1 per nm² at 2.78–3.30 Å, Sc–Ti 5.7 per nm² at 3.28 Å", "structure": {"cell_A": [[0.0, 7.766, 0.0], [-6.726, -3.883, 0.0], [0.0, 0.0, 38.4]], "symbols": "Ti Ti W W Ti Ti W W Ti Ti W W Ti Ti W W Ti Ti W W Ti Ti W W Ti Ti W W Ti Ti W W Ti Ti W W Ti Ti W W Ti Ti W W Ti Ti W W Sc Sc Sc Sc Sc Si Si Si Sc Sc Sc Sc Sc Si Si Si Sc Sc Sc Sc Sc Si Si Si Sc Sc Sc Sc Sc Si Si Si", "substrate_atoms": 48, "positions_from_the_learned_potential_A": [[-4.49, 2.58, 6.61], [-4.48, -0.0, 7.47], [-2.24, 1.29, 8.23], [-4.49, 2.59, 9.19], [-4.49, -0.0, 10.13], [-2.24, 1.29, 11.04], [-4.48, 2.59, 11.93], [-4.48, 0.0, 12.85], [-2.24, 1.29, 13.76], [-4.48, 2.59, 14.68], [-4.48, -0.01, 15.59], [-2.21, 1.28, 16.48], [-4.49, 2.59, 17.31], [-4.49, -0.03, 18.4], [-2.23, 1.28, 19.22], [-4.49, 2.59, 19.66], [-0.0, 2.58, 6.61], [-6.72, 3.88, 7.47], [-4.48, 5.18, 8.23], [-0.0, 2.59, 9.19], [-0.0, -0.0, 10.13], [-4.48, -2.59, 11.04], [-6.73, -1.29, 11.93], [0.0, 0.0, 12.85], [-4.48, 5.18, 13.76], [0.0, 2.59, 14.68], [-0.01, 0.0, 15.59], [-4.48, -2.55, 16.48], [-0.0, 2.59, 17.48], [-0.03, 0.02, 18.4], [-4.49, -2.56, 19.21], [-0.01, 2.59, 20.24], [-2.25, 6.47, 6.61], [-2.24, 3.88, 7.47], [-6.72, 1.29, 8.23], [-2.24, 6.47, 9.19], [-2.24, 3.88, 10.13], [-0.0, 5.18, 11.04], [-2.24, 6.47, 11.93], [-2.24, 3.88, 12.85], [-6.73, 1.29, 13.76], [-2.24, 6.47, 14.68], [-2.24, 3.89, 15.59], [-0.03, 5.16, 16.48], [-2.24, -1.29, 17.48], [-2.22, 3.9, 18.4], [-0.02, 5.17, 19.21], [-2.25, -1.29, 20.24], [-2.25, -1.28, 31.79], [-0.01, 2.59, 31.79], [-4.5, 4.48, 30.15], [-2.86, 1.65, 30.15], [-6.13, 1.65, 30.15], [-4.49, -0.53, 30.42], [-0.47, 0.27, 30.42], [-1.79, 4.15, 30.43], [-0.01, 2.59, 28.88], [-2.25, -1.29, 28.88], [-4.49, 0.71, 27.36], [-6.12, 3.53, 27.36], [-2.86, 3.53, 27.36], [-4.49, -2.12, 27.42], [-1.85, 1.06, 27.42], [-0.42, 4.95, 27.42], [-2.25, -1.29, 25.96], [-0.01, 2.59, 25.96], [-4.49, 4.47, 24.51], [-2.87, 1.66, 24.5], [-6.12, 1.65, 24.51], [-4.49, -0.47, 24.51], [-0.42, 0.24, 24.51], [-1.84, 4.12, 24.52], [-0.01, 2.6, 23.06], [-2.25, -1.29, 23.07], [-4.49, 0.63, 21.57], [-6.2, 3.57, 21.57], [-2.8, 3.57, 21.58], [-4.49, -2.05, 21.66], [-1.78, 1.03, 21.66], [-0.48, 4.91, 21.66]], "relaxed_positions_A": [[-4.49, 2.58, 6.61], [-4.48, -0.0, 7.47], [-2.24, 1.29, 8.23], [-4.49, 2.59, 9.19], [-4.49, -0.0, 10.13], [-2.24, 1.29, 11.04], [-4.48, 2.59, 11.93], [-4.48, 0.0, 12.85], [-2.24, 1.29, 13.76], [-4.48, 2.59, 14.68], [-4.48, -0.01, 15.6], [-2.22, 1.28, 16.49], [-4.48, 2.59, 17.31], [-4.49, -0.02, 18.43], [-2.22, 1.28, 19.21], [-4.49, 2.59, 19.64], [-0.0, 2.58, 6.61], [-6.72, 3.88, 7.47], [-4.48, 5.18, 8.23], [-0.0, 2.59, 9.19], [-0.0, -0.0, 10.13], [-4.48, -2.59, 11.04], [-6.73, -1.29, 11.93], [0.0, 0.0, 12.85], [-4.48, 5.18, 13.76], [0.0, 2.59, 14.68], [-0.01, 0.01, 15.61], [-4.48, -2.56, 16.49], [-0.0, 2.59, 17.46], [-0.02, 0.01, 18.42], [-4.49, -2.55, 19.21], [-0.01, 2.59, 20.22], [-2.25, 6.47, 6.61], [-2.24, 3.88, 7.47], [-6.72, 1.29, 8.23], [-2.24, 6.47, 9.19], [-2.24, 3.88, 10.13], [-0.0, 5.18, 11.04], [-2.24, 6.47, 11.93], [-2.24, 3.88, 12.85], [-6.73, 1.29, 13.76], [-2.24, 6.47, 14.68], [-2.24, 3.89, 15.6], [-0.02, 5.16, 16.49], [-2.24, -1.29, 17.46], [-2.23, 3.89, 18.43], [-0.03, 5.16, 19.21], [-2.25, -1.29, 20.22], [-2.25, -1.28, 31.86], [-0.01, 2.59, 31.86], [-4.49, 4.48, 30.22], [-2.85, 1.65, 30.22], [-6.13, 1.65, 30.22], [-4.49, -0.53, 30.49], [-0.47, 0.27, 30.49], [-1.79, 4.15, 30.5], [-0.01, 2.59, 28.95], [-2.25, -1.29, 28.95], [-4.49, 0.71, 27.43], [-6.12, 3.53, 27.43], [-2.86, 3.53, 27.43], [-4.49, -2.12, 27.49], [-1.84, 1.06, 27.48], [-0.41, 4.94, 27.48], [-2.25, -1.29, 26.0], [-0.01, 2.59, 26.0], [-4.49, 4.47, 24.54], [-2.87, 1.65, 24.54], [-6.11, 1.65, 24.54], [-4.49, -0.49, 24.54], [-0.43, 0.25, 24.54], [-1.83, 4.13, 24.54], [-0.01, 2.59, 23.09], [-2.25, -1.29, 23.09], [-4.49, 0.66, 21.64], [-6.16, 3.56, 21.63], [-2.82, 3.55, 21.64], [-4.49, -2.03, 21.67], [-1.77, 1.02, 21.67], [-0.48, 4.9, 21.67]], "largest_force_eV_per_A": 0.023}, "run_times": ["structure search with the learned potential PET-MAD and D3 (80 atoms): 260 s on 16 vCPUs (AMD EPYC).", "r²SCAN+rVV10 relaxation of a slab in our DFT code, 7 runs (32 to 80 atoms): 77 to 478 s each on 16 vCPUs (AMD EPYC).", "r²SCAN+rVV10 single point of a slab in our DFT code, 7 runs (32 to 80 atoms): 28 to 292 s each on 16 vCPUs (AMD EPYC)."]}